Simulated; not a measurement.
{"reaction": "[La(H₂O)₉]³⁺ + NH₃ ⇌ [La(NH₃)(H₂O)₇]³⁺ + 2 H₂O", "what": "Binding of NH₃, to give La(III) with 1 × ammonia, at a net charge of +3", "ligand": {"name": "ammonia", "as_a_neutral_molecule": "NH₃", "SMILES_without_its_movable_protons,_and_with_its_donors_numbered": "[NH3:1]"}, "about": "An equilibrium in water at 25 °C and infinite dilution, of the sort that decides what wet etches, cleans and polishes dissolve and keep in solution. A complex here has one central atom, and is given in its lowest form found, with whatever number of bound waters that has. Ions and ligands are crossed to fill series, so many of these species would really precipitate, polymerise or react further, or form too slowly to be seen, and none of that is considered.", "series": ["Binding of NH₃, to give M(III) with 1 × ammonia, at a net charge of +3", "Binding of L, with a charge of 0, to give La(III) with 1 × L, at a net charge of +3", "Binding of NH₃, to give La(III) with n × ammonia, at a net charge of +3"], "method": {"solvent": "There are two models of the water, both inside a continuum. The fuller one gives each solute 12 explicit outer waters, beyond any that are bound to its centre. The other has no outer waters. The continuum has no hydrogen bonds, and hydrates small or highly charged ions too weakly, so without outer waters a reaction that neutralises charge is often too favourable by many powers of ten.", "structures": "The learned potential OrbMol-v2, with a cheap continuum and corrections from DFT, searched the number of bound waters, the donors, the protons' places, the shape and the conformation. The lowest forms were then relaxed in B3LYP-D4 by PySCF, in C-PCM water with SMD's radii, with def2-SVP on H to F, def2-TZVP on heavier atoms (less the main groups' f functions), and diffuse functions on N, chalcogens and halogens. They were ranked by their free energy in ωB97M-V, the main method, less 8 kJ/mol for each bound water, which is our estimate of its gain from outer waters. The lowest was given outer waters, as were any close second and any likely form with one or two more bound waters, which may last only among outer ones. The lowest of those was then taken, by that method and the potential's vibrations, or by DFT's own where those were in doubt. It's used in every method. The model with no outer waters uses the form from which that cluster was begun, which needn't be its own lowest. Except under its clusters, a species is described below as it is with no outer waters.", "outer_waters": "The learned potential searched about 250 arrangements of the outer waters on that form, and B3LYP-D4 relaxed the whole of the likeliest cluster in which the solute keeps its protons and ligands. Its vibrations are from one-sided differences of DFT's forces, less the potential's estimate of their anharmonic error. A solute X has the chemical potential of X(H₂O)₁₂, less that of (H₂O)₁₂ at a twelfth of the liquid's concentration. One minimum so stands for the liquid's many arrangements. Bound waters may come off as it relaxes, which leaves more than 12 outer ones, and those further ones are subtracted at water's own chemical potential. The solute's conformation isn't searched again among the waters, so it may keep an inner hydrogen bond that they would really open. A free ligand, or an ion with only water's ligands, usually has the mean of two or three independent searches. Any CCSD(T) value with outer waters is ωB97M-V's, plus what CCSD(T) changes in the reaction without them, in which each proton is for this counted as H₃O⁺ less H₂O. There is none if a species has another form among the waters.", "free_energies": "All methods share the terms for nuclear motion: a rigid rotor with B3LYP-D4's unscaled harmonic vibrations, from differences of its forces, with Grimme's free-rotor entropy for modes under about 100 cm⁻¹. Small imaginary wavenumbers, which waters' nearly free turns often give, count as real. The terms include the spin's multiplicity and the symmetry number, which for a complex and its clusters is that of its donors on the nearest ideal polyhedron, halved if it's chiral and its ligand isn't. A linear complex has the whole molecule's, if that is larger. Other forms, conformers and orbital degeneracy aren't counted. Solutes are at 1 mol/L, and water is the pure liquid.", "stand_ins": "So it searched again, with a closed-shell element standing in for the centre, for the forms and outer waters of [La(H₂O)₉]³⁺, and for the forms and outer waters of [La(NH₃)(H₂O)₇]³⁺. DFT relaxed both results with the real element, and the second was taken if it was clearly lower or a new form.", "energies": "Final energies are single points by PySCF, in the def2-TZVPD basis with density fitting, in SMD's continuum of water at 25 °C, with SMD18's radii for Br and I and at least 2 Å for each metal. Elements past Kr have def2's scalar-relativistic core potentials, and there is no other relativity, no spin–orbit coupling and no counterpoise correction. The second continuum is C-PCM, with 1.2 times the van der Waals radii (1.32 Å for H, and at least 2.4 Å for metals) and no surface tensions. The values in a vacuum are on the same structures. There most ions with two or more negative charges don't bind their last electrons, which only the basis holds in.", "water": "With outer waters, a water molecule's chemical potential is the step from (H₂O)₁₂ to (H₂O)₁₃, by the means of about 16 searches of each. Without them, it's that of one molecule in the continuum, at 55.34 mol/L.", "properties": "Charges, spins and Wiberg's bond orders are of ωB97M-V's orbitals in SMD, in intrinsic atomic orbitals that are built on the free atoms' Hartree–Fock orbitals. The frontier levels are that calculation's too, where the lowest empty one is often a diffuse state, and the dipole is about the centre of mass.", "tests": "Of 464 species that were searched again with twice the starts, 13 came out over 14 kJ/mol lower with outer waters, which is 2.5 powers of ten in a constant, and 13 as much higher. The largest fall was 25 kJ/mol. Of 925 searches of outer waters on ions that had several, 1 ended over 25 kJ/mol above their middle one, or the lower of two. Such a stray is left out, but wouldn't be noticed in a complex with a ligand, which nearly always has only one. In 189 reactions with no outer waters, ωB97M-V/def2-QZVPPD was 2.9 kJ/mol from the main method on average (4.2% of their free energies' mean size). In 189 reactions with no outer waters, ωB97M-V by Psi4 was 0.9 kJ/mol from the main method on average (1.3% of their free energies' mean size).", "runs": "The runs below include those on rival forms, whose warnings needn't apply to the forms that are used."}, "results": [{"model": "with 12 outer waters", "equation": "[La(H₂O)₉]³⁺ + NH₃ ⇌ [La(NH₃)(H₂O)₇]³⁺ + 2 H₂O", "known_error": "Against 553 binding constants that were measured, or follow from measured constants, ωB97M-V's values with 12 outer waters were 2.5 powers of ten off on average (50% of their mean size), with a mean error of +1.8. The other methods' average misses were: PBE0-D3(BJ) 3.3, r²SCAN-D4 2.9, CCSD(T) 2.5 (on 131). Between like-charged cases that differ only in the ion or the ligand, the 2741 changes were off by 67% of their measured mean size, and 92% of the 1754 of a power of ten or more had the right sign. Within one oxidation state, the 2708 changes were off by 67% of their measured mean size, and 92% of the 1736 of a power of ten or more had the right sign. The check of ωB97M-V, whose marks were 2 powers of ten, 50% and 85%, was missed. For the 270 with a ligand that we class, like this one, as binding by one donor, the mean error was +0.3, with a standard deviation of 1.9. For the 10 with this ion, the mean error was +0.7, with a standard deviation of 3.6. For the 23 with this ligand, the mean error was +1.3, with a standard deviation of 1.1. Too few have this case's charges to give an error for those.", "scatter": "Independent searches of one solute's outer waters scatter by about 6 kJ/mol, which here is a standard deviation of about 1.4 in the value.", "log₁₀ K of binding": {"ωB97M-V": 0.1, "PBE0-D3(BJ)": 2.0, "r²SCAN-D4": 0.3}, "agreement": "The 3 methods agree in sign, and span 1.9. They share the structures and the model of the water, whose errors aren't in that spread."}, {"model": "with no outer waters", "equation": "[La(H₂O)₉]³⁺ + NH₃ ⇌ [La(NH₃)(H₂O)₇]³⁺ + 2 H₂O", "known_error": "Against 553 binding constants that were measured, or follow from measured constants, ωB97M-V's values with no outer waters were 9.3 powers of ten off on average (185% of their mean size), with a mean error of +9.3. The other methods' average misses were: PBE0-D3(BJ) 10.0, r²SCAN-D4 10.1, LC-ωPBE-D3(BJ) 10.4, CCSD(T) 9.1 (on 188). Between like-charged cases that differ only in the ion or the ligand, the 2741 changes were off by 121% of their measured mean size, and 93% of the 1754 of a power of ten or more had the right sign. Within one oxidation state, the 2708 changes were off by 120% of their measured mean size, and 93% of the 1736 of a power of ten or more had the right sign. The check of ωB97M-V, whose marks were 2 powers of ten, 50% and 85%, was missed. For the 270 with a ligand that we class, like this one, as binding by one donor, the mean error was +6.9, with a standard deviation of 5.1. For the 10 with this ion, the mean error was +6.9, with a standard deviation of 5.5. For the 23 with this ligand, the mean error was +3.0, with a standard deviation of 1.5. Too few have this case's charges to give an error for those.", "log₁₀ K of binding": {"ωB97M-V": -0.4, "PBE0-D3(BJ)": 1.0, "r²SCAN-D4": -0.7, "LC-ωPBE-D3(BJ)": 1.2}, "agreement": "The 4 methods differ in sign, and span 1.9. They share the structures and the model of the water, whose errors aren't in that spread.", "in_another_continuum": {"ωB97M-V in C-PCM": -2.4}}], "free_energy's_parts_kJ_per_mol": {"ωB97M-V energy in a vacuum": 68.5, "ωB97M-V SMD solvation": -48.1, "B3LYP-D4 nuclear motion, with spin and symmetry": -18.4, "total with no outer waters": 2.0, "ωB97M-V change to the model with outer waters": -2.4, "total with 12 outer waters": -0.4}, "species": [{"species": "[La(H₂O)₉]³⁺", "spin": "singlet", "coordination_number": 9, "shape": "tricapped trigonal prismatic", "bonds_to_the_centre": [{"donor": "H₂O", "B3LYP-D4_lengths_Å": [2.641, 2.646, 2.65, 2.651, 2.655, 2.655, 2.656, 2.662, 2.664], "ωB97M-V_bond_orders": [0.26, 0.25, 0.25, 0.25, 0.25, 0.25, 0.24, 0.24, 0.24]}], "ωB97M-V_charges_e": {"La": 1.75, "H₂O, on average": 0.14}, "most_positive_proton": {"on": "O", "ωB97M-V_charge_e": 0.426, "B3LYP-D4_bond_length_Å": 0.97}, "ωB97M-V_levels_eV": {"highest filled": -12.187, "lowest empty": 0.184}, "ωB97M-V_dipole_D": 1.79, "ωB97M-V_SMD_solvation_energy_kJ_per_mol": -1807.2, "B3LYP-D4_zero_point_energy_kJ_per_mol": 554.2, "symmetry_number": 6, "searched": {"relaxations by the learned potential": 528, "constitutions ranked by DFT": 21, "forms that DFT began to relax": 13}, "other_forms": [{"form": "[La(H₂O)₈]³⁺", "spin": "singlet", "shape": "square antiprismatic", "donors": {"H₂O": 8}, "free_energy_above_it_with_no_outer_waters_kJ_per_mol": {"ωB97M-V": 7.3, "PBE0-D3(BJ)": 3.0, "r²SCAN-D4": 10.3, "LC-ωPBE-D3(BJ)": 1.9}}, {"form": "[La(H₂O)₁₀]³⁺", "spin": "singlet", "shape": "bicapped square antiprismatic", "donors": {"H₂O": 10}, "free_energy_above_it_with_no_outer_waters_kJ_per_mol": {"ωB97M-V": 26.3, "PBE0-D3(BJ)": 30.6, "r²SCAN-D4": 25.0, "LC-ωPBE-D3(BJ)": 33.5}}], "forms_compared_with_outer_waters": {"about": "Each is from its own search, and as DFT left it. Their free energies are by ωB97M-V and the learned potential's vibrations, and are unsure by about 10 kJ/mol. ", "forms": [{"form": "[La(H₂O)₉]³⁺", "spin": "singlet", "shape": "capped square antiprismatic", "donors": {"H₂O": 9}, "free_energy_kJ_per_mol": 0}, {"form": "[La(H₂O)₈]³⁺", "spin": "singlet", "shape": "dodecahedral", "donors": {"H₂O": 8}, "free_energy_kJ_per_mol": 6}]}, "its_clusters_with_outer_waters": [{"hydrogen_bonds_given_to_the_outer_waters": 17, "hydrogen_bonds_taken_from_them": 7, "ωB97M-V_charge_on_them_e": 0.63, "B3LYP-D4_bonds_to_the_centre_Å": {"H₂O": [2.608, 2.65, 2.668, 2.682, 2.689, 2.706, 2.726, 2.734, 2.77]}, "ωB97M-V_chemical_potential_less_that_with_no_outer_waters_kJ_per_mol": 7.0}, {"hydrogen_bonds_given_to_the_outer_waters": 17, "hydrogen_bonds_taken_from_them": 4, "ωB97M-V_charge_on_them_e": 0.75, "B3LYP-D4_bonds_to_the_centre_Å": {"H₂O": [2.608, 2.616, 2.645, 2.663, 2.668, 2.675, 2.704, 2.715, 2.719]}, "ωB97M-V_chemical_potential_less_that_with_no_outer_waters_kJ_per_mol": -7.0}]}, {"species": "NH₃", "spin": "singlet", "most_positive_proton": {"on": "N", "ωB97M-V_charge_e": 0.304, "B3LYP-D4_bond_length_Å": 1.023}, "ωB97M-V_most_negative_donor's_charge_e": -0.91, "ωB97M-V_levels_eV": {"highest filled": -10.225, "lowest empty": 1.528}, "ωB97M-V_dipole_D": 2.06, "ωB97M-V_SMD_solvation_energy_kJ_per_mol": -13.8, "B3LYP-D4_zero_point_energy_kJ_per_mol": 88.7, "symmetry_number": 3, "searched": {"relaxations by the learned potential": 88, "constitutions ranked by DFT": 1, "forms that DFT began to relax": 1}, "its_clusters_with_outer_waters": [{"hydrogen_bonds_given_to_the_outer_waters": 0, "hydrogen_bonds_taken_from_them": 1, "ωB97M-V_charge_on_them_e": -0.11, "ωB97M-V_chemical_potential_less_that_with_no_outer_waters_kJ_per_mol": 13.4}, {"hydrogen_bonds_given_to_the_outer_waters": 0, "hydrogen_bonds_taken_from_them": 1, "ωB97M-V_charge_on_them_e": -0.12, "ωB97M-V_chemical_potential_less_that_with_no_outer_waters_kJ_per_mol": 7.4}, {"hydrogen_bonds_given_to_the_outer_waters": 1, "hydrogen_bonds_taken_from_them": 1, "ωB97M-V_charge_on_them_e": -0.1, "ωB97M-V_chemical_potential_less_that_with_no_outer_waters_kJ_per_mol": 12.0}]}, {"species": "[La(NH₃)(H₂O)₇]³⁺", "spin": "singlet", "coordination_number": 8, "shape": "square antiprismatic", "bonds_to_the_centre": [{"donor": "NH₃", "B3LYP-D4_lengths_Å": [2.71], "ωB97M-V_bond_orders": [0.29]}, {"donor": "H₂O", "B3LYP-D4_lengths_Å": [2.607, 2.622, 2.626, 2.627, 2.636, 2.638, 2.653], "ωB97M-V_bond_orders": [0.27, 0.27, 0.27, 0.26, 0.26, 0.26, 0.25]}], "ωB97M-V_charges_e": {"La": 1.8, "NH₃": 0.17, "H₂O, on average": 0.15}, "most_positive_proton": {"on": "O", "ωB97M-V_charge_e": 0.431, "B3LYP-D4_bond_length_Å": 0.97}, "ωB97M-V_levels_eV": {"highest filled": -11.494, "lowest empty": 0.189}, "ωB97M-V_dipole_D": 6.7, "ωB97M-V_SMD_solvation_energy_kJ_per_mol": -1807.5, "B3LYP-D4_zero_point_energy_kJ_per_mol": 527.0, "symmetry_number": 1, "searched": {"relaxations by the learned potential": 528, "constitutions ranked by DFT": 21, "forms that DFT began to relax": 12}, "other_forms": [{"form": "[La(NH₃)(H₂O)₈]³⁺", "spin": "singlet", "shape": "tricapped trigonal prismatic", "donors": {"NH₃": 1, "H₂O": 8}, "free_energy_above_it_with_no_outer_waters_kJ_per_mol": {"ωB97M-V": 3.4, "PBE0-D3(BJ)": 7.4, "r²SCAN-D4": 0.8, "LC-ωPBE-D3(BJ)": 9.1}}, {"form": "[La(NH₃)(H₂O)₉]³⁺", "spin": "singlet", "shape": "bicapped square antiprismatic", "donors": {"NH₃": 1, "H₂O": 9}, "free_energy_above_it_with_no_outer_waters_kJ_per_mol": {"ωB97M-V": 20.6, "PBE0-D3(BJ)": 28.0, "r²SCAN-D4": 16.9, "LC-ωPBE-D3(BJ)": 32.7}}], "B3LYP-D4_harmonic_wavenumbers_cm⁻¹": "63i 40i 39 42 54 56 64 74 78 84 88 90 97 100 107 108 113 120 129 142 148 205 209 214 217 223 232 243 245 247 250 258 263 267 269 290 360 365 382 383 400 401 406 416 428 1148 1566 1566 1568 1573 1577 1579 1580 1589 1590 3450 3565 3567 3757 3757 3758 3758 3760 3760 3761 3834 3836 3836 3837 3839 3840 3840", "B3LYP-D4_atoms_Å": "La 0.000 0.000 0.000; N 0.649 -2.076 -1.617; H 0.155 -2.939 -1.375; H 1.648 -2.297 -1.592; H 0.420 -1.878 -2.595; O -1.333 1.903 -1.246; O 2.283 -0.572 1.120; O 1.666 0.859 -1.839; O -1.324 0.609 2.179; O 0.916 2.347 0.831; O -2.336 -0.914 -0.817; O -0.432 -2.202 1.367; H 0.208 -2.927 1.290; H -2.621 -1.745 -0.405; H 2.297 -0.947 2.015; H -1.026 2.811 -1.095; H 1.984 1.766 -1.707; H -2.157 0.153 2.379; H 0.288 2.916 1.305; H -2.295 1.933 -1.128; H 2.456 0.340 -2.060; H -3.099 -0.319 -0.749; H 3.006 0.075 1.096; H -1.491 1.547 2.364; H 1.707 2.320 1.393; H -0.553 -2.070 2.321", "forms_compared_with_outer_waters": {"about": "Each is from its own search, and as DFT left it. Their free energies are by ωB97M-V and the learned potential's vibrations, and are unsure by about 10 kJ/mol. ", "forms": [{"form": "[La(NH₃)(H₂O)₇]³⁺", "spin": "singlet", "shape": "square antiprismatic", "donors": {"NH₃": 1, "H₂O": 7}, "free_energy_kJ_per_mol": 0}, {"form": "[La(NH₃)(H₂O)₈]³⁺", "spin": "singlet", "shape": "tricapped trigonal prismatic", "donors": {"NH₃": 1, "H₂O": 8}, "free_energy_kJ_per_mol": 17}, {"form": "[La(NH₃)(H₂O)₈]³⁺", "spin": "singlet", "shape": "capped square antiprismatic", "donors": {"NH₃": 1, "H₂O": 8}, "free_energy_kJ_per_mol": 20}]}, "its_clusters_with_outer_waters": [{"hydrogen_bonds_given_to_the_outer_waters": 15, "hydrogen_bonds_taken_from_them": 4, "ωB97M-V_charge_on_them_e": 0.65, "B3LYP-D4_bonds_to_the_centre_Å": {"NH₃": [2.703], "H₂O": [2.574, 2.621, 2.641, 2.644, 2.645, 2.661, 2.677]}, "ωB97M-V_chemical_potential_less_that_with_no_outer_waters_kJ_per_mol": -9.5}], "the_first_cluster's_B3LYP-D4_atoms_Å": "La 0.000 0.000 0.000; N 1.071 -2.198 -1.151; H 2.012 -2.415 -0.815; H 1.136 -2.124 -2.168; H 0.493 -3.019 -0.956; O -1.427 1.502 -1.606; O 2.319 0.107 1.268; O 1.670 0.771 -1.800; O -1.850 0.475 1.824; O 0.287 2.498 0.918; O -1.858 -1.397 -1.260; O -0.111 -2.103 1.626; H 0.746 -2.595 1.722; H -2.143 -2.135 -0.675; H 2.278 -0.150 2.223; H -1.222 2.460 -1.594; H 1.982 1.705 -1.796; H -2.727 0.035 1.693; H -0.312 2.785 1.642; H -2.387 1.389 -1.449; H 2.463 0.220 -2.017; H -2.654 -0.830 -1.352; H 2.680 1.022 1.228; H -2.019 1.413 2.064; H 1.211 2.714 1.173; H -0.302 -1.763 2.530; O -3.963 0.457 -1.083; H -4.199 0.027 -0.229; H -4.761 0.424 -1.632; O -4.103 -0.943 1.293; H -3.669 -1.823 1.180; H -4.809 -1.064 1.945; O 2.452 3.416 -1.641; H 2.963 3.851 -2.339; H 1.554 3.824 -1.651; O 2.105 -0.879 3.798; H 2.593 -0.520 4.554; H 1.149 -0.778 4.013; O 3.952 -1.802 0.244; H 3.452 -1.034 0.624; H 4.843 -1.749 0.622; O 2.330 -3.188 2.161; H 2.405 -2.502 2.858; H 2.937 -2.873 1.458; O -0.213 3.986 -1.286; H -0.072 3.583 -0.392; H -0.612 4.856 -1.130; O 3.013 2.747 0.961; H 2.990 3.077 0.031; H 3.636 3.309 1.443; O -2.499 -3.115 0.798; H -2.634 -4.073 0.856; H -1.606 -2.926 1.179; O -1.783 3.110 2.623; H -2.356 3.826 2.305; H -1.717 3.238 3.583; O 3.808 -0.844 -2.347; H 4.617 -0.365 -2.582; H 3.982 -1.226 -1.454; O -0.637 -0.705 3.961; H -1.164 -0.181 3.308; H -1.264 -1.034 4.623"}], "run_times": ["a search by a learned potential (OrbMol-v2, with a cheap continuum), with single points by B3LYP-D4 in C-PCM water in PySCF, 4 runs (3 to 32 atoms): 18 to 610 s each on 8 vCPUs (AMD EPYC, Intel Xeon).", "relaxation of the likeliest forms by B3LYP-D4 in C-PCM water, in PySCF, 7 runs (25 to 32 atoms): 251 to 1,680 s each on 8 vCPUs (AMD EPYC, Intel Xeon).", "a search by a learned potential (OrbMol-v2, with a cheap continuum), with single points and forces by B3LYP-D4 in C-PCM water in PySCF, 2 runs (31 to 32 atoms): 472 to 839 s each on 8 vCPUs (AMD EPYC).", "a search by a learned potential (OrbMol-v2, with a cheap continuum and a closed-shell stand-in for the centre), with single points by B3LYP-D4 in C-PCM water in PySCF, 2 runs (28 to 29 atoms): 480 to 776 s each on 8 vCPUs (AMD EPYC).", "a search by a learned potential (OrbMol-v2, with a cheap continuum and a closed-shell stand-in for the centre), with single points and forces by B3LYP-D4 in C-PCM water in PySCF, 2 runs (29 to 31 atoms): 455 to 561 s each on 8 vCPUs (AMD EPYC, Intel Xeon).", "relaxation of the likeliest forms by B3LYP-D4 in C-PCM water, in PySCF, 2 runs (3 to 4 atoms): 17 to 23 s each on 4 vCPUs (AMD EPYC).", "vibrations by B3LYP-D4 in C-PCM water, in PySCF, 2 runs (3 to 4 atoms): 5 to 7 s each on 4 vCPUs (AMD EPYC).", "def2-TZVPD single points in PySCF, in four functionals in SMD water, and in ωB97M-V also in C-PCM and a vacuum, 8 runs (3 to 29 atoms): 11 to 959 s each on 4 vCPUs (AMD EPYC, Intel Xeon).", "def2-TZVPD single points in PySCF, with no result as it ran out of memory, 2 runs: 41 to 49 s each on 4 vCPUs (AMD EPYC, Intel Xeon).", "def2-TZVPD single points in PySCF, in four functionals in SMD water, and in ωB97M-V also in C-PCM and a vacuum, 3 runs (31 to 32 atoms): 689 to 773 s each on 8 vCPUs (AMD EPYC, Intel Xeon).", "vibrations by B3LYP-D4 in C-PCM water, in PySCF, 7 runs (25 to 32 atoms): 724 to 1,746 s each on 16 vCPUs (AMD EPYC, Intel Xeon).", "a search of outer waters by a learned potential (OrbMol-v2, with a cheap continuum), 10 runs (40 to 68 atoms): 514 to 1,494 s each on 32 vCPUs (AMD EPYC, Intel Xeon).", "relaxation with outer waters by B3LYP-D4 in C-PCM water, in PySCF, 15 runs (40 to 65 atoms): 252 to 2,254 s each on 16 vCPUs (AMD EPYC, Intel Xeon).", "a search of outer waters by a learned potential (OrbMol-v2, with a cheap continuum), with a closed-shell stand-in for the centre, 7 runs (61 to 68 atoms): 1,237 to 3,139 s each on 32 vCPUs (AMD EPYC, Intel Xeon).", "def2-TZVPD single points in PySCF, in three functionals in SMD water, 7 runs (61 to 68 atoms): 777 to 1,331 s each on 32 vCPUs (AMD EPYC, Intel Xeon).", "vibrations with outer waters by B3LYP-D4 in C-PCM water, in PySCF, 12 runs (40 to 64 atoms): 763 to 3,249 s each on 32 vCPUs (AMD EPYC, Intel Xeon).", "def2-TZVPD single points in PySCF, in three functionals in SMD water, 3 runs (40 atoms): 663 to 699 s each on 8 vCPUs (AMD EPYC).", "relaxation with outer waters by B3LYP-D4 in C-PCM water, in PySCF, 2 runs (68 atoms): 1,133 to 1,698 s each on 32 vCPUs (AMD EPYC, Intel Xeon)."]}